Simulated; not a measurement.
{"formula": "Bi2O3", "space_group": "P6_3mc", "property": "second-order optical susceptibility", "method": {"name": "r²SCAN perturbation theory to third order, for the electrons at low frequency with the ions held", "program": "The DFT code, with our own scripts for the figures over directions", "known_error": "In our tests on 17 crystals with gaps over 1.5 eV in r²SCAN, a main entry was typically 15% from the one measured with infrared light and at worst 3 times it, in NaNO₂, and small entries were far rougher."}, "notes": ["The response has local fields but no excitons, and keeps r²SCAN's own gap, which is about 2.0 eV on its k-mesh, though a mesh can miss the band edges.", "d is half of χ⁽²⁾, in Voigt's notation with x along a and z along c. Symmetry, and Kleinman's at low frequency, gives the entries that aren't listed, and all change sign in the inverted crystal.", "A powder's d is Kurtz and Perry's root mean square over orientations, which ignores phase matching. The largest d is a size, without its sign.", "Where a cation has a lone pair, as Pb, Bi and Sn can, r²SCAN can greatly overstate the polar distortion, as it did in PbTiO₃ and Sn₂P₂S₆.", "The tests that give the known error had no compound of Bi.", "The values leave out spin–orbit coupling.", "The remaining notes are on the crystal's structure and ground state.", "A real form can lie above another if it is made at high pressure or temperature. DFT can also misrank two forms, as r²SCAN puts rutile above anatase, and hcp Co above bcc.", "The gap in r²SCAN is typically 20 to 30% too narrow, by our tests.", "With spin–orbit coupling a gap in r²SCAN is usually too narrow, so it needn't be nearer the real one than the gap without."], "caution": "Some of these results are doubtful; see the notes after them.", "values": {"powder_d_pm_per_V": 13.7, "largest_d_with_pump_and_harmonic_polarised_alike_pm_per_V": 30.8, "light_polarised_for_that_d": "along c", "d_pm_per_V": {"d33": -30.8, "d31": -1.82}, "refractive_indices_for_light_polarised": {"across c": 2.671, "along c": 2.65}, "miller_ratio_pm_per_V": 0.061}, "measured": ["Measured on Bi2O3 (monoclinic, P21/c): refractive index 2.45 (at 589 nm, only one index listed).", "Measured on Bi2O3 (P21/c): refractive index 2.45 (at 589 nm)."], "structure": {"cell": {"a": 7.692, "c": 5.952}, "sites": [["Bi", "2b", "1/3", "2/3", 0], ["Bi", "6c", 0.1748, 0.8252, 0.504], ["O", "6c", 0.1267, 0.8733, 0.1125], ["O", "6c", 0.4608, 0.5392, 0.7832]], "relaxed_in": "r²SCAN", "starting_structure": "a calculated one from the Materials Project"}, "ground_state": {"method": "r²SCAN", "program": "dft", "energy_above_hull_meV_per_atom": 52, "magnetic_order": "none"}, "notes_on_the_results": {"notes": ["Miller's ratio is the powder's d over the cube of the mean linear susceptibility. The run bounds its own numerical error at 0.09 pm/V in an entry of d.", "A vibration at Γ is imaginary, at 79i cm⁻¹, so in r²SCAN the crystal would distort, unless zero-point motion or heat holds it. The values are for the structure as it stands.", "The remaining notes are on the crystal's structure and ground state.", "The crystal lies 52 meV per atom above another structure of this formula, a measured one (COD 1526458) in space group P2_1/c."]}, "run_times": {"this_property": ["r²SCAN DFPT Raman tensors and χ⁽²⁾ with their ground state (20 atoms, 36 k-points, further k-points of its own for the field's response): 1.9 min on 16 vCPUs (AMD EPYC)."]}}